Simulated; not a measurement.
{"series": "(CH3)3CN*, on the clean faces of conductors", "what_changes": "the face", "about": "These values are gathered from the members' own records, and the series may have further members that aren't given here. A pair of members is compared in the methods that have both. The methods disagree on it if two put it in opposite orders, each by more than any stated margin, and it's otherwise too close to tell if one is within that margin. Signs are counted likewise. A percentage is null where the mean size is within the margin. Agreement between methods doesn't show that they're right.", "quantities": [{"quantity": "the energy of 4 CH4(g) + NH3(g) → (CH3)3CN* + 5 H2(g), in eV", "methods_and_checks": ["Plane-wave PAW DFT. rev-vdW-DF2 made the structures and vibrations, from starts that learned potentials proposed, and r²SCAN+rVV10, optB88-vdW and RPBE are single points on those structures. optB88-vdW is close kin to rev-vdW-DF2, so their agreement shows little, and RPBE has no dispersion, so it binds large fragments too weakly. A star marks what is adsorbed. Each fragment is alone in its cell on a clean face, where a film that grows is crowded and rough. Energies are electronic, with no zero-point energy unless they say so. Against 9 binding energies of H, O and small molecules on Ru, Rh and Ir, derived from measurements, the mean absolute error was 0.33 eV (29% of the mean size) in rev-vdW-DF2, 0.49 (43%) in r²SCAN+rVV10, 0.33 (29%) in optB88-vdW and 0.29 (25%) in RPBE. In rev-vdW-DF2, all of them were too strong. RPBE's error is mostly that of NH₃ and two alkanes, which it binds too weakly or not at all. In rev-vdW-DF2, 7 differences between them of over 0.2 eV (0.61 on average) were 25% off, and 100% had the right sign. So rev-vdW-DF2 missed our pass mark (0.2 eV and 25%, with differences under 50% off and 85% right in sign). Trends between faces are barely tested. No measured case had a halogen, a precursor or a large ligand, or was on Mo or a compound."], "members": [{"member": "Al₃Ta(110)", "rev-vdW-DF2": 1.54, "r²SCAN+rVV10": 1.92, "optB88-vdW": 1.38, "RPBE": 3.34}, {"member": "Mo(110)", "rev-vdW-DF2": 0.67, "r²SCAN+rVV10": 0.88, "optB88-vdW": 0.58, "RPBE": 2.51}, {"member": "Mo(111)", "rev-vdW-DF2": 1.4, "r²SCAN+rVV10": 1.61, "optB88-vdW": 1.37, "RPBE": 3.45}, {"member": "Mo(321)", "rev-vdW-DF2": 0.82, "r²SCAN+rVV10": 1.0, "optB88-vdW": 0.74, "RPBE": 2.57}, {"member": "Mo₃Si(110)", "rev-vdW-DF2": 1.81, "r²SCAN+rVV10": 2.23, "optB88-vdW": 1.71, "RPBE": 3.6}, {"member": "Mo₅Si₃(110)", "rev-vdW-DF2": 1.43, "r²SCAN+rVV10": 1.79, "optB88-vdW": 1.35, "RPBE": 3.43}, {"member": "TaSi₂(10-12)", "rev-vdW-DF2": 1.53, "r²SCAN+rVV10": 1.88, "optB88-vdW": 1.44, "RPBE": 3.5}, {"member": "W(110)", "rev-vdW-DF2": 0.54, "r²SCAN+rVV10": 0.69, "optB88-vdW": 0.48, "RPBE": 2.4}, {"member": "hexagonal MoSi₂(10-11)", "rev-vdW-DF2": 1.69, "r²SCAN+rVV10": 2.06, "optB88-vdW": 1.57, "RPBE": 3.57}, {"member": "tetragonal MoSi₂(110)", "rev-vdW-DF2": 1.22, "r²SCAN+rVV10": 1.48, "optB88-vdW": 1.13, "RPBE": 3.12}, {"member": "tetragonal MoSi₂(112)", "rev-vdW-DF2": 1.7, "r²SCAN+rVV10": 2.05, "optB88-vdW": 1.59, "RPBE": 3.59}, {"member": "tetragonal WSi₂(112)", "rev-vdW-DF2": 1.74, "r²SCAN+rVV10": 2.09, "optB88-vdW": 1.64, "RPBE": 3.66}, {"member": "β-Mo₂N(001)", "rev-vdW-DF2": 1.37, "r²SCAN+rVV10": 1.72, "optB88-vdW": 1.28, "RPBE": 3.39}, {"member": "ε-TaN(10-11)", "rev-vdW-DF2": 0.56, "r²SCAN+rVV10": 0.74, "optB88-vdW": 0.38, "RPBE": 2.44}], "agreement": {"margin": 0.05, "all methods but RPBE": {"on_each_member's_sign": {"agree": 14, "disagree": 0}, "on_each_pair's_order": {"agree": 82, "disagree": 1, "too_close_to_tell": 8}}, "all methods": {"on_each_member's_sign": {"agree": 14, "disagree": 0}, "on_each_pair's_order": {"agree": 76, "disagree": 4, "too_close_to_tell": 11}}, "r²SCAN+rVV10 against rev-vdW-DF2": {"on_each_member's_sign": {"agree": 14, "disagree": 0}, "on_each_pair's_order": {"agree": 84, "disagree": 0, "too_close_to_tell": 7}, "mean_difference": 0.294, "mean_absolute_difference_as_percent_of_the_mean_size": 22.9, "mean_absolute_difference_in_changes_between_members_as_percent_of_their_mean_size": 20.1}, "optB88-vdW against rev-vdW-DF2": {"on_each_member's_sign": {"agree": 14, "disagree": 0}, "on_each_pair's_order": {"agree": 82, "disagree": 0, "too_close_to_tell": 9}, "mean_difference": -0.0986, "mean_absolute_difference_as_percent_of_the_mean_size": 7.7, "mean_absolute_difference_in_changes_between_members_as_percent_of_their_mean_size": 7.9}, "RPBE against rev-vdW-DF2": {"on_each_member's_sign": {"agree": 14, "disagree": 0}, "on_each_pair's_order": {"agree": 76, "disagree": 3, "too_close_to_tell": 12}, "mean_difference": 1.9, "mean_absolute_difference_as_percent_of_the_mean_size": 147.3, "mean_absolute_difference_in_changes_between_members_as_percent_of_their_mean_size": 20.3}}}]}